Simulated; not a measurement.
{"material": "β-Al₁.₅In₀.₂₅Ga₀.₂₅O₃/β-Al₀.₇₅Ga₁.₂₅O₃ on β-Ga₂O₃(001)", "family": "junctions of β-Ga₂O₃'s alloys", "design": {"substrate": "beta-Ga2O3", "face": "001", "first": "beta-Al1.5In0.25Ga0.25O3", "second": "beta-Al0.75Ga1.25O3"}, "junction": "β-Al₁.₅In₀.₂₅Ga₀.₂₅O₃/β-Al₀.₇₅Ga₁.₂₅O₃ on β-Ga₂O₃(001)", "structure": "β-gallia", "substrate": "β-Ga₂O₃", "face": "(001)", "method": {"program": "dft", "version": "0.2.0 for most permittivities and relaxations of superlattices", "settings": "PAW at 520 eV. Each layer is relaxed in r²SCAN as a strained bulk crystal. Its band edges are those of a dielectric-dependent hybrid, which is PBE0 with its share of exact exchange set once to the inverse of the layer's electronic permittivity in r²SCAN. r²SCAN adds the shifts from a finer k-mesh and from spin–orbit coupling. The potentials at the atoms of an r²SCAN superlattice line up the two layers, whose middles are held while the interfaces relax, and the barriers are the mean of its two interfaces'."}, "check_against_measurements": {"summary": "The barrier for electrons was compared with 10 measured junctions of β-(Al,Ga)₂O₃ on β-Ga₂O₃ (Bhuiyan et al., 2020, 2021 and 2023; Wakabayashi et al., 2018), each a valence offset from photoemission plus measured gaps, with up to 52% Al, which was rounded to eighths. Its mean error was 0.07 eV in a value and 0.12 eV in a change between two junctions, but nine of the ten come from one laboratory and are uncertain by 0.15 to 0.2 eV, and four are on (100), which isn't offered here since its calculated value depends by up to 0.2 eV on where the alloy's cell is cut. The barrier for holes, on which the type of alignment rests, failed its check, and the face's effect, alloys with In or more Al, other substrates and the gaps are unchecked.", "properties": {"barrier for electrons": {"bar": "met", "least_change_taken_as_resolved": "0.2 eV"}}, "failed": {"barrier for holes": "an error in a change of 0.133 eV, against a bar of 0.06 and 0.125 for predicting no change"}}, "warnings": "An alloy is one small ordered cell, the interfaces are undoped, and the atoms don't vibrate. Whether a layer could be grown, or would relax its strain, separate or take another structure, is untested.", "definitions": "The barrier for electrons is the second layer's conduction edge less the first's, and that for holes is the first's valence edge less the second's. Of the four methods, the last is the result, and the only one that the check against measurements speaks of. The substrate only sets the lattice in the plane. Strain is positive under tension, against a lattice that in an alloy is interpolated linearly between calculated ones.", "barriers_from_the_first_layer_into_the_second_eV": {"r²SCAN": {"electrons": -0.227, "holes": -0.068}, "HSE06": {"electrons": -0.162, "holes": -0.09}, "dielectric-dependent hybrid": {"electrons": -0.24, "holes": -0.256}, "that hybrid with spin–orbit coupling": {"electrons": -0.24, "holes": -0.256}}, "calculated_alignment": "straddling (type I)", "layers": [{"material": "β-Al₁.₅In₀.₂₅Ga₀.₂₅O₃", "is_an_ordered_model_of_an_alloy": true, "strains_along_the_cell_vectors_in_the_plane_percent": [1.26, 1.67], "principal_strains_in_the_plane_percent": [1.26, 1.67], "strain_along_the_growth_percent": -0.44, "mean_bonds_A": {"In–O": 2.14, "Al–O": 1.965, "Al–O in tetrahedra": 1.787, "Ga–O in tetrahedra": 1.836}, "electronic_permittivity_r2scan": 3.22, "share_of_exact_exchange": 0.311, "orbitals_of_the_edges_r2scan": {"valence": {"O 2p": 0.978, "Al 3p": 0.014}, "conduction": {"O 2s": 0.275, "O 2p": 0.114, "In 5s": 0.211, "Al 3s": 0.206, "Al 3p": 0.02, "Ga 4s": 0.166}}, "gap_eV": {"r²SCAN": 3.761, "HSE06": 4.844, "dielectric-dependent hybrid": 6.209, "that hybrid with spin–orbit coupling": 6.21}, "structure_before_relaxing_A": {"symbols": ["O", "O", "O", "O", "O", "O", "O", "O", "O", "O", "O", "O", "In", "Al", "Al", "Al", "Al", "Al", "Al", "Ga"], "cell": [[12.254, 0.0, 0.0], [0.0, 3.039, 0.0], [-1.323737, 0.0, 5.512489]], "positions": [[1.876299, 0.0, 0.606374], [8.003299, 1.5195, 0.606374], [5.737784, 0.0, 1.41671], [11.864784, 1.5195, 1.41671], [9.555585, 0.0, 2.408958], [3.428585, 1.5195, 2.408958], [1.374678, 0.0, 3.103531], [7.501678, 1.5195, 3.103531], [5.19248, 0.0, 4.095779], [-0.93452, 1.5195, 4.095779], [9.053964, 0.0, 4.906115], [2.926964, 1.5195, 4.906115], [7.671987, 0.0, 1.730922], [1.544987, 1.5195, 1.730922], [3.258277, 0.0, 3.781567], [9.385277, 1.5195, 3.781567], [10.879774, 0.0, 1.13006], [4.752774, 1.5195, 1.13006], [0.050489, 0.0, 4.382429], [6.177489, 1.5195, 4.382429]]}, "structure_after_relaxing_A": {"symbols": ["O", "O", "O", "O", "O", "O", "O", "O", "O", "O", "O", "O", "In", "Al", "Al", "Al", "Al", "Al", "Al", "Ga"], "cell": [[12.254, 0.0, 0.0], [0.0, 3.039, 0.0], [-1.327297, 0.0, 5.536211]], "positions": [[1.778498, -0.0, 0.619462], [8.036559, 1.5195, 0.446779], [5.494121, -0.0, 1.317706], [11.905941, 1.5195, 1.469155], [9.747141, 0.0, 2.512076], [3.322596, 1.5195, 2.342003], [1.352571, -0.0, 3.151841], [7.608629, 1.5195, 3.296823], [5.054987, -0.0, 3.994982], [-0.833032, 1.5195, 4.171937], [9.298006, 0.0, 5.017751], [2.930978, 1.5195, 4.856803], [7.639269, -0.0, 1.774129], [1.495725, 1.5195, 1.746437], [3.176817, -0.0, 3.73032], [9.554209, 1.5195, 3.902682], [11.007252, 0.0, 1.213133], [4.597473, 1.5195, 1.055332], [0.055614, 0.0, 4.427047], [6.043674, 1.5195, 4.31571]]}}, {"material": "β-Al₀.₇₅Ga₁.₂₅O₃", "is_an_ordered_model_of_an_alloy": true, "strains_along_the_cell_vectors_in_the_plane_percent": [1.39, 1.6], "principal_strains_in_the_plane_percent": [1.39, 1.6], "strain_along_the_growth_percent": -0.91, "mean_bonds_A": {"Al–O": 1.951, "Ga–O": 2.001, "Ga–O in tetrahedra": 1.852}, "electronic_permittivity_r2scan": 3.47, "share_of_exact_exchange": 0.288, "orbitals_of_the_edges_r2scan": {"valence": {"O 2p": 0.985, "Ga 3d": 0.01}, "conduction": {"O 2s": 0.305, "O 2p": 0.051, "Al 3s": 0.136, "Ga 4s": 0.499, "Ga 4p": 0.007}}, "gap_eV": {"r²SCAN": 3.466, "HSE06": 4.593, "dielectric-dependent hybrid": 5.713, "that hybrid with spin–orbit coupling": 5.714}, "structure_before_relaxing_A": {"symbols": ["O", "O", "O", "O", "O", "O", "O", "O", "O", "O", "O", "O", "Al", "Al", "Al", "Ga", "Ga", "Ga", "Ga", "Ga"], "cell": [[12.254, 0.0, 0.0], [0.0, 3.039, 0.0], [-1.366191, 0.0, 5.520521]], "positions": [[1.871629, 0.0, 0.607257], [7.998629, 1.5195, 0.607257], [5.726873, 0.0, 1.418774], [11.853873, 1.5195, 1.418774], [9.537033, 0.0, 2.412468], [3.410033, 1.5195, 2.412468], [1.350777, 0.0, 3.108053], [7.477777, 1.5195, 3.108053], [5.160936, 0.0, 4.101747], [-0.966064, 1.5195, 4.101747], [9.01618, 0.0, 4.913264], [2.88918, 1.5195, 4.913264], [7.658656, 0.0, 1.733444], [1.531656, 1.5195, 1.733444], [3.229153, 0.0, 3.787077], [9.356153, 1.5195, 3.787077], [10.871071, 0.0, 1.131707], [4.744071, 1.5195, 1.131707], [0.016738, 0.0, 4.388814], [6.143738, 1.5195, 4.388814]]}, "structure_after_relaxing_A": {"symbols": ["O", "O", "O", "O", "O", "O", "O", "O", "O", "O", "O", "O", "Al", "Al", "Al", "Ga", "Ga", "Ga", "Ga", "Ga"], "cell": [[12.254, 0.0, 0.0], [0.0, 3.039, 0.0], [-1.423292, 0.0, 5.519195]], "positions": [[1.825313, -0.0, 0.659228], [7.900598, 1.5195, 0.622212], [5.755457, 0.0, 1.426624], [11.926111, 1.5195, 1.457805], [9.458773, -0.0, 2.363012], [3.350921, 1.5195, 2.402538], [1.378149, 0.0, 3.118482], [7.427922, 1.5195, 3.07997], [5.038963, -0.0, 4.065921], [-1.004961, 1.5195, 4.092087], [8.993868, 0.0, 4.934544], [2.890735, 1.5195, 4.872104], [7.610368, -0.0, 1.720552], [1.530767, 1.5195, 1.757327], [3.196679, 0.0, 3.770167], [9.319588, 1.5195, 3.781582], [10.911313, 0.0, 1.178466], [4.745164, 1.5195, 1.137482], [-0.000288, 0.0, 4.392898], [6.051638, 1.5195, 4.358943]]}}], "superlattice": {"thicknesses_A": {"β-Al₀.₇₅Ga₁.₂₅O₃": 13.8, "β-Al₁.₅In₀.₂₅Ga₀.₂₅O₃": 13.8}, "atoms_held": [1, 4, 7, 10, 13, 16, 19, 21, 23, 25, 26, 28, 31, 34, 37, 39, 41, 44, 46, 48, 51, 53, 54, 56, 58, 60, 63, 66, 69, 72, 75, 78, 80, 82, 85, 88, 91, 93, 95, 98], "structure_before_relaxing_A": {"symbols": ["O", "O", "O", "O", "O", "O", "O", "O", "O", "O", "O", "O", "O", "O", "O", "O", "O", "O", "O", "O", "O", "O", "O", "O", "O", "O", "O", "O", "O", "O", "Al", "Al", "Al", "Al", "Al", "Al", "Al", "Al", "Ga", "Ga", "Ga", "Ga", "Ga", "Ga", "Ga", "Ga", "Ga", "Ga", "Ga", "Ga", "O", "O", "O", "O", "O", "O", "O", "O", "O", "O", "O", "O", "O", "O", "O", "O", "O", "O", "O", "O", "O", "O", "O", "O", "O", "O", "O", "O", "O", "O", "In", "In", "Al", "Al", "Al", "Al", "Al", "Al", "Al", "Al", "Al", "Al", "Al", "Al", "Al", "Al", "Al", "Ga", "Ga", "Ga"], "cell": [[12.254, 0.0, 0.0], [0.0, 3.039, 0.0], [5.377527, 0.0, 27.638515]], "positions": [[1.825313, 0.0, 0.659228], [12.656021, 0.0, 6.178423], [11.232729, 0.0, 11.697618], [7.900598, 1.5195, 0.622212], [6.477306, 1.5195, 6.141407], [5.054014, 1.5195, 11.660602], [5.755457, 0.0, 1.426624], [4.332165, 0.0, 6.945819], [2.908873, 0.0, 12.465014], [11.926111, 1.5195, 1.457805], [10.502819, 1.5195, 6.977], [9.079527, 1.5195, 12.496195], [9.458773, 0.0, 2.363012], [8.035481, 0.0, 7.882207], [6.612189, 0.0, 13.401402], [3.350921, 1.5195, 2.402538], [1.927629, 1.5195, 7.921733], [12.758337, 1.5195, 13.440928], [1.378149, 0.0, 3.118482], [12.208857, 0.0, 8.637677], [7.427922, 1.5195, 3.07997], [6.00463, 1.5195, 8.599165], [5.038963, 0.0, 4.065921], [3.615671, 0.0, 9.585116], [11.249039, 1.5195, 4.092087], [9.825747, 1.5195, 9.611282], [8.993868, 0.0, 4.934544], [7.570576, 0.0, 10.453739], [2.890735, 1.5195, 4.872104], [13.721443, 1.5195, 10.391299], [7.610368, 0.0, 1.720552], [6.187076, 0.0, 7.239747], [4.763784, 0.0, 12.758942], [1.530767, 1.5195, 1.757327], [12.361475, 1.5195, 7.276522], [10.938183, 1.5195, 12.795717], [3.196679, 0.0, 3.770167], [14.027387, 0.0, 9.289362], [9.319588, 1.5195, 3.781582], [7.896296, 1.5195, 9.300777], [10.911313, 0.0, 1.178466], [9.488021, 0.0, 6.697661], [8.064729, 0.0, 12.216856], [4.745164, 1.5195, 1.137482], [3.321872, 1.5195, 6.656677], [14.15258, 1.5195, 12.175872], [12.253712, 0.0, 4.392898], [10.83042, 0.0, 9.912093], [6.051638, 1.5195, 4.358943], [4.628346, 1.5195, 9.878138], [9.81062, 0.0, 17.185555], [8.483323, 0.0, 22.721766], [3.814681, 1.5195, 17.012872], [14.741384, 1.5195, 22.549083], [13.526243, 0.0, 17.883799], [12.198946, 0.0, 23.42001], [7.684063, 1.5195, 18.035248], [6.356766, 1.5195, 23.571459], [5.525263, 0.0, 19.078169], [16.451966, 0.0, 24.61438], [11.354718, 1.5195, 18.908096], [10.027421, 1.5195, 24.444307], [10.71199, 0.0, 14.181723], [9.384693, 0.0, 19.717934], [8.057396, 0.0, 25.254145], [4.714048, 1.5195, 14.326705], [15.640751, 1.5195, 19.862916], [14.313454, 1.5195, 25.399127], [14.414406, 0.0, 15.024864], [13.087109, 0.0, 20.561075], [11.759812, 0.0, 26.097286], [8.526387, 1.5195, 15.201819], [7.19909, 1.5195, 20.73803], [5.871793, 1.5195, 26.274241], [6.403425, 0.0, 16.047633], [5.076128, 0.0, 21.583844], [16.002831, 0.0, 27.120055], [12.290397, 1.5195, 15.886685], [10.9631, 1.5195, 21.422896], [9.635803, 1.5195, 26.959107], [15.671391, 0.0, 18.340222], [14.344094, 0.0, 23.876433], [9.527847, 1.5195, 18.31253], [8.20055, 1.5195, 23.848741], [12.536236, 0.0, 14.760202], [11.208939, 0.0, 20.296413], [9.881642, 0.0, 25.832624], [6.659628, 1.5195, 14.932564], [5.332331, 1.5195, 20.468775], [16.259034, 1.5195, 26.004986], [6.785374, 0.0, 17.779226], [5.458077, 0.0, 23.315437], [12.629595, 1.5195, 17.621425], [11.302298, 1.5195, 23.157636], [9.415033, 0.0, 15.456929], [8.087736, 0.0, 20.99314], [6.760439, 0.0, 26.529351], [3.149093, 1.5195, 15.345592], [14.075796, 1.5195, 20.881803], [12.748499, 1.5195, 26.418014]]}, "structure_after_relaxing_A": {"symbols": ["O", "O", "O", "O", "O", "O", "O", "O", "O", "O", "O", "O", "O", "O", "O", "O", "O", "O", "O", "O", "O", "O", "O", "O", "O", "O", "O", "O", "O", "O", "Al", "Al", "Al", "Al", "Al", "Al", "Al", "Al", "Ga", "Ga", "Ga", "Ga", "Ga", "Ga", "Ga", "Ga", "Ga", "Ga", "Ga", "Ga", "O", "O", "O", "O", "O", "O", "O", "O", "O", "O", "O", "O", "O", "O", "O", "O", "O", "O", "O", "O", "O", "O", "O", "O", "O", "O", "O", "O", "O", "O", "In", "In", "Al", "Al", "Al", "Al", "Al", "Al", "Al", "Al", "Al", "Al", "Al", "Al", "Al", "Al", "Al", "Ga", "Ga", "Ga"], "cell": [[12.254, 0.0, 0.0], [0.0, 3.039, 0.0], [5.377527, 0.0, 27.638515]], "positions": [[1.797219, 0.0, 0.606386], [12.656021, 0.0, 6.178423], [11.217196, 0.0, 11.716034], [7.884109, 1.5195, 0.651463], [6.477306, 1.5195, 6.141407], [5.105571, 1.5195, 11.677664], [5.747098, 0.0, 1.402857], [4.332165, 0.0, 6.945819], [2.954883, 0.0, 12.492721], [11.924021, 1.5195, 1.495699], [10.502819, 1.5195, 6.977], [9.073865, 1.5195, 12.488633], [9.456603, 0.0, 2.361085], [8.035481, 0.0, 7.882207], [6.674223, 0.0, 13.496791], [3.343853, 1.5195, 2.380402], [1.927629, 1.5195, 7.921733], [12.745877, 1.5195, 13.439543], [1.380166, 0.0, 3.112514], [12.208857, 0.0, 8.637677], [7.425604, 1.5195, 3.087959], [6.00463, 1.5195, 8.599165], [5.038288, 0.0, 4.053876], [3.615671, 0.0, 9.585116], [11.246018, 1.5195, 4.106137], [9.825747, 1.5195, 9.611282], [8.993868, 0.0, 4.934544], [7.567403, 0.0, 10.460269], [2.890735, 1.5195, 4.872104], [13.734588, 1.5195, 10.405276], [7.600532, 0.0, 1.750135], [6.187076, 0.0, 7.239747], [4.844528, 0.0, 12.797516], [1.527783, 1.5195, 1.728345], [12.361475, 1.5195, 7.276522], [10.917975, 1.5195, 12.81644], [3.188437, 0.0, 3.764439], [14.027387, 0.0, 9.289362], [9.328425, 1.5195, 3.785312], [7.896296, 1.5195, 9.300777], [10.922168, 0.0, 1.182669], [9.488021, 0.0, 6.697661], [8.060679, 0.0, 12.22914], [4.7305, 1.5195, 1.112411], [3.321872, 1.5195, 6.656677], [14.171791, 1.5195, 12.192546], [12.253712, 0.0, 4.392898], [10.828733, 0.0, 9.925561], [6.051638, 1.5195, 4.358943], [4.635083, 1.5195, 9.895193], [9.780304, 0.0, 17.167454], [8.483323, 0.0, 22.721766], [3.834805, 1.5195, 16.995915], [14.741384, 1.5195, 22.549083], [13.526243, 0.0, 17.883799], [12.189822, 0.0, 23.416695], [7.684063, 1.5195, 18.035248], [6.358422, 1.5195, 23.58159], [5.525263, 0.0, 19.078169], [16.440141, 0.0, 24.589036], [11.354718, 1.5195, 18.908096], [10.040625, 1.5195, 24.453457], [10.732808, 0.0, 14.206344], [9.384693, 0.0, 19.717934], [8.075435, 0.0, 25.263022], [4.702814, 1.5195, 14.159717], [15.640751, 1.5195, 19.862916], [14.299087, 1.5195, 25.420074], [14.436231, 0.0, 15.071384], [13.087109, 0.0, 20.561075], [11.813135, 0.0, 26.131144], [8.467907, 1.5195, 15.14491], [7.19909, 1.5195, 20.73803], [5.862368, 1.5195, 26.272611], [6.354977, 0.0, 16.030222], [5.076128, 0.0, 21.583844], [15.94878, 0.0, 27.03054], [12.284143, 1.5195, 15.915283], [10.9631, 1.5195, 21.422896], [9.68948, 1.5195, 26.95656], [15.671391, 0.0, 18.340222], [14.309388, 0.0, 23.884318], [9.527847, 1.5195, 18.31253], [8.207717, 1.5195, 23.85665], [12.57015, 0.0, 14.816314], [11.208939, 0.0, 20.296413], [9.927316, 0.0, 25.836437], [6.561949, 1.5195, 14.898889], [5.332331, 1.5195, 20.468775], [16.252504, 1.5195, 25.946285], [6.776884, 0.0, 17.766537], [5.458077, 0.0, 23.315437], [12.639309, 1.5195, 17.634551], [11.302298, 1.5195, 23.157636], [9.378797, 0.0, 15.434789], [8.087736, 0.0, 20.99314], [6.765295, 0.0, 26.524034], [3.211803, 1.5195, 15.293761], [14.075796, 1.5195, 20.881803], [12.78753, 1.5195, 26.538108]]}}, "run_times": ["r²SCAN relaxation of a strained layer in the DFT code, 2 runs (20 atoms): 44 to 46 s each on 16 vCPUs (AMD EPYC).", "r²SCAN bands and permittivity of a strained layer in the DFT code, 2 runs (20 atoms): 68 to 144 s each on 16 vCPUs (AMD EPYC, Intel Xeon).", "r²SCAN, HSE06, dielectric-dependent hybrid and spin–orbit levels of a strained layer in the DFT code, 2 runs (20 atoms): 65 to 126 s each on 16 vCPUs (AMD EPYC, Intel Xeon).", "r²SCAN relaxation of the superlattice (100 atoms): 63 s on 16 vCPUs (AMD EPYC)."]}